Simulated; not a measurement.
{"step": "SiIOCH(CH2N(CH3)2)(CH3)* → dmap* + SiI*", "abbreviations": {"dmap": "1-dimethylamino-2-propoxide, C5H12NO"}, "face": "NiSi₂(111)", "about": "Part of a network of reactions for the thermal atomic layer deposition of NiSi2 on itself. The slab was cut from the crystal at rev-vdW-DF2's lattice (a = 5.437 Å), and is 10.9 Å thick, with its lowest 50% of atoms held and Si outermost. In rev-vdW-DF2 it had the lowest surface energy of 18 endings of 9 low-index faces that aren't polar, each in its smallest cell, at chemical potentials midway between those of the film's equilibria with its two neighbouring solids. In rev-vdW-DF2's tests of this slab with Cl, CO and an adatom, a finer k-mesh than the energies' moved an energy of adsorption by up to 0.02 eV (2.5%), a wider cell (where the site was the same) by 0.009 eV (1.1%), and more held layers by 0.01 eV (1.2%), where the percentages are of those energies' mean size.", "method": "Plane-wave PAW DFT in our DFT code. rev-vdW-DF2 made the structures and vibrations, from starts that learned potentials proposed, and r²SCAN+rVV10, optB88-vdW and RPBE are single points on those structures. optB88-vdW is close kin to rev-vdW-DF2, so their agreement shows little, and RPBE has no dispersion, so it binds large fragments too weakly. A star marks what is adsorbed. Each fragment is alone in its cell on a clean face, where a film that grows is crowded and rough. Energies are electronic, with no zero-point energy unless they say so. The slab is Ni36Si72, with its lowest 54 atoms held, in a cell of 1.15 nm² by 30 Å, with a dipole correction. Its k-mesh is 2×2 shifted for structures and 3×3 shifted for energies, which are extrapolated from a Gaussian smearing of 0.2 eV. Each energy had a search for lower electronic states. rev-vdW-DF2's also tested for a magnet, and the other methods have spin only where it found one. Wavenumbers are with the slab held still, so by the reduced mass the stretch of a bond to one of its atoms is too low, by up to about half where that atom is much the lighter. Reactants and products are each at their lowest found, and apart, from runs that aren't among those timed here. Atoms count as bonded within 1.22 times the sum of their covalent radii plus 0.1 Å, and hollows of different stacking aren't told apart.", "search": "The learned potential PET-MAD began 18 scans and 40 guesses with the bonds half made, and refined the lowest, which it also tried at 24 other places. Another learned potential climbed from 32 copies of the lowest tops. DFT tried 2 of the lowest paths, and a lower one may exist. Moves between sites and conformers are taken to be faster than the step. One calculator jumped between all these structures, which is the likely cause of any warning on its trajectory's energy.", "known_errors": ["Against 15 barriers of small molecules on Ru, Rh, Ir and NiAl, derived from measurements (three are those of functionals that match molecular beams, one of them RPBE), the mean absolute error was 0.41 eV (46% of the mean size) in rev-vdW-DF2, 0.50 (55%) in r²SCAN+rVV10, 0.35 (39%) in optB88-vdW and 0.16 (18%) in RPBE. On average rev-vdW-DF2 put the 7 from the gas 0.56 eV (77%) too low, the 5 splittings on the surface 0.29 eV (31%) too low and the 3 recombinations 0.28 eV (22%) too high. In rev-vdW-DF2, 29 differences between them of over 0.2 eV (0.87 on average) were 58% off, and 86% had the right sign. So rev-vdW-DF2 missed our pass mark (0.2 eV and 25%, with differences under 50% off and 85% right in sign). RPBE met it. Trends between faces are barely tested. No measured case had a halogen, a precursor or a large ligand, or was on Mo or a silicide.", "A random 162 steps were searched again on PET-MAD alone, about three times as hard and from another seed. In rev-vdW-DF2 its top was over 0.1 eV lower (about 14% of a typical barrier) in 24, and that much higher in 11. Only 10 of the lower ones were converged saddles that lead to the products, and those were at most 0.5 eV lower.", "As a test of the program alone, VASP made r²SCAN+rVV10 single points on the same structures for 1099 steps of smaller fragments without spin. Its barriers differed from our DFT code's by a mean 0.004 eV (0.6% of their mean size), and by at most 0.03."], "outcome": "The top is a saddle that was converged on DFT's forces, with a negative curvature along its mode. DFT relaxations from its two sides gave the structures before and after it. Those could stop at 0.05 eV/Å, so either may be a shelf and no true minimum.", "top_above_the_reactants_eV": {"rev-vdW-DF2": 0.25, "r²SCAN+rVV10": 0.22, "optB88-vdW": 0.27, "RPBE": 0.25, "range": "0.05 eV, 20% of their mean size (0.05 eV without RPBE)"}, "reaction_energy_eV": {"rev-vdW-DF2": -0.35, "r²SCAN+rVV10": -0.4, "optB88-vdW": -0.31, "RPBE": -0.4, "range": "0.09 eV, 25% of their mean size (0.09 eV without RPBE)", "signs": "agree"}, "rates": {"about": "By transition-state theory, at kT/h over the highest in free energy of the top and the two sides, with no tunnelling, diffusion or count of equivalent paths. Where two fragments meet, a constant is per site, and is to be multiplied by both coverages. The adsorbate's atoms vibrate harmonically on a rigid slab, with imaginary modes and those under 50 cm⁻¹ raised to that, which understates the entropy of what is loosely bound.", "°C": [200, 300, 400], "forward": {"rev-vdW-DF2_zero_point_change_to_the_top_eV": -0.02, "rev-vdW-DF2_prefactor_over_the_top_at_300_°C_per_s": "3.5e+12", "log10_rate_constant_per_s": {"rev-vdW-DF2": [10.1, 10.6, 10.9], "r²SCAN+rVV10": [10.5, 10.9, 11.1], "optB88-vdW": [9.8, 10.3, 10.7], "RPBE": [10.1, 10.6, 10.9], "range": [0.7, 0.6, 0.4], "range_without_RPBE": [0.7, 0.6, 0.4]}}, "backward": {"rev-vdW-DF2_zero_point_change_to_the_top_eV": -0.01, "rev-vdW-DF2_prefactor_over_the_top_at_300_°C_per_s": "2.2e+12", "log10_rate_constant_per_s": {"rev-vdW-DF2": [6.0, 7.2, 7.9], "r²SCAN+rVV10": [5.9, 7.0, 7.8], "optB88-vdW": [6.2, 7.3, 8.0], "RPBE": [5.5, 6.7, 7.5], "range": [0.7, 0.6, 0.5], "range_without_RPBE": [0.3, 0.3, 0.2]}}}, "in_rev-vdW-DF2": {"apart": {"SiIOCH(CH2N(CH3)2)(CH3)*": "N to 1 Si; Si to 1 Ni and 2 Si", "dmap*": "O to 1 Si; N to 1 Si", "SiI*": "Si to 1 Ni and 2 Si; I to 1 Si"}, "along_the_path": {"before": {"eV_against_the_top_on_the_structures_mesh": -0.2, "parting_O19–Si20_Å": 1.84, "bonded": "N to 1 Si; O to 1 Si; Si to 1 Ni and 2 Si"}, "top": {"eV_against_the_top_on_the_structures_mesh": 0.0, "parting_O19–Si20_Å": 2.43, "bonded": "N to 1 Si; O to 1 Si; Si to 1 Ni and 2 Si"}, "after": {"eV_against_the_top_on_the_structures_mesh": -0.34, "parting_O19–Si20_Å": 3.87, "bonded": "N to 1 Si; O to 1 Si; Si to 1 Ni and 3 Si"}}, "at_the_top": {"bonds_to_the_slab_Å": {"N10–Si(s)": [2.12], "O19–Si(s)": [1.74], "Si20–Si(s)": [2.36, 2.37], "Si20–Ni(s)": [2.41]}, "own_bonds_Å": {"C1–C5": 1.52, "C5–C7": 1.54, "C7–N10": 1.5, "N10–C11": 1.49, "N10–C15": 1.49, "C5–O19": 1.46, "Si20–I21": 2.55}, "bader_charge_e": -0.79, "bader_charges_e": {"C1": 0.03, "C5": 0.44, "C7": 0.27, "N10": -1.08, "C11": 0.27, "C15": 0.27, "O19": -1.31, "Si20": 0.45, "I21": -0.43}, "work_function_eV": {"clean": 4.74, "with_it": 3.92}, "d_band_centre_of_the_bonded_atoms_when_clean_eV": -2.67, "largest_move_of_a_slab_atom_Å": 0.19, "wavenumbers_cm-1": "119i 24 39 73 83 100 109 126 139 163 212 222 251 262 288 293 314 328 370 412 435 460 491 608 801 834 894 899 964 993 1027 1074 1088 1114 1137 1166 1209 1268 1297 1334 1358 1369 1386 1405 1417 1425 1430 1433 1443 1448 1453 2892 2923 2927 2931 2943 2975 3003 3008 3014 3031 3034 3034", "structure_Å": "C1 0.00 0.00 3.72; H2 0.88 0.14 4.36; H3 -0.90 0.23 4.31; H4 -0.05 -1.05 3.41; C5 0.06 0.89 2.49; H6 -0.84 0.71 1.88; C7 0.16 2.39 2.80; H8 1.10 2.80 2.40; H9 0.15 2.56 3.89; N10 -0.95 3.24 2.23; C11 -0.73 4.63 2.70; H12 0.26 4.97 2.39; H13 -0.82 4.66 3.80; H14 -1.50 5.29 2.26; C15 -2.27 2.78 2.71; H16 -2.26 2.72 3.81; H17 -3.04 3.49 2.38; H18 -2.52 1.79 2.29; O19 1.18 0.49 1.65; Si20 3.42 1.41 1.41; I21 3.67 1.31 3.95; Si(s) -0.95 3.31 0.11; Si(s) 0.94 0.06 -0.02; Ni(s) 2.82 1.08 -0.90; Si(s) 4.81 0.04 0.08; Si(s) 2.92 3.32 0.10"}}, "run_times": ["a search for a fragment's poses with the learned potential PET-MAD (129 atoms): 1,165 s on 16 vCPUs (AMD EPYC).", "a search for a step's saddles with the learned potential PET-MAD (129 atoms): 2,075 s on 16 vCPUs (Intel Xeon).", "rev-vdW-DF2 search for a saddle and its ends in our DFT code, with the learned potential PET-MAD choosing the steps (129 atoms): 947 s on 16 vCPUs (AMD EPYC).", "rev-vdW-DF2 relaxation of a slab in our DFT code (108 atoms): 33 s on 16 vCPUs (AMD EPYC).", "rev-vdW-DF2 single point on a slab in our DFT code, with a search for lower electronic states, 3 runs (108 to 129 atoms): 26 to 473 s each on 16 vCPUs (AMD EPYC).", "r²SCAN+rVV10 single point on a slab in our DFT code, with a search for lower electronic states, 2 runs (108 to 129 atoms): 154 to 531 s each on 16 vCPUs (AMD EPYC, Intel Xeon).", "optB88-vdW single point on a slab in our DFT code, with a search for lower electronic states, 2 runs (108 to 129 atoms): 47 to 109 s each on 16 vCPUs (AMD EPYC, Intel Xeon).", "RPBE single point on a slab in our DFT code, with a search for lower electronic states, 2 runs (108 to 129 atoms): 34 to 107 s each on 16 vCPUs (AMD EPYC, Intel Xeon).", "searches for saddles and their ends with a learned potential, and not DFT (129 atoms): 20 s on one shared H100.", "rev-vdW-DF2 force constants of an adsorbate by finite differences in our DFT code, 4 runs (129 atoms): 603 to 2,076 s each on 16 vCPUs (AMD EPYC, Intel Xeon)."]}